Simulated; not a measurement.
{"formula": "YVO4", "space_group": "I4_1/amd", "property": "an insulator's onset of absorption, refractive index and limiting solar efficiency", "method": {"name": "an absorption spectrum, starting from the crystal as relaxed in r²SCAN", "program": "dft", "settings": {"gap": "own", "wavelength": 589, "thickness": 500}, "run_in": "r²SCAN", "by_quantity": ["optical gap: r²SCAN with independent particles and r²SCAN's gap, where absorption reaches 1 per μm", "birefringence: r²SCAN with independent particles and r²SCAN's gap, at 589 nm; in size", "birefringence: r²SCAN with independent particles and r²SCAN's gap, at long wavelengths; in size", "electronic permittivity: r²SCAN with independent particles and r²SCAN's gap; a mean over directions", "refractive index: r²SCAN with independent particles and r²SCAN's gap, at 589 nm; a mean over directions", "refractive index: r²SCAN with independent particles and r²SCAN's gap, at long wavelengths; a mean over directions"], "in_general": "Direct transitions are summed as independent particles, usually on r²SCAN's bands, and all are moved by one shift, to the chosen method's least direct gap. Excitons, local fields, phonons and spin–orbit coupling are left out. Abbe numbers are typically a quarter too high, and absorption near the edge is often only half the measured. The DFT code gives the shifted dielectric function and the gap's transitions, from few k-points, since it interpolates by k·p theory. Our own scripts work out the absorption, indices, Kane energy and a film's limiting efficiency under NREL's ASTM G173 spectrum."}, "values": {"photon_energy_at_which_absorption_reaches_1_per_μm_in_eV": "3.72 (0.37 eV above the gap)", "height_of_the_onset_of_absorption_above_the_band_gap_in_eV": 0.37, "Kane_energy_of_the_transition_across_the_least_direct_gap_in_eV": 0.0, "spread_of_the_onset_of_absorption_between_polarisations_in_eV": 0.07, "absorption_coefficient_at_589_nm_in_per_μm": 0, "limiting_solar_efficiency_of_a_film_500_nm_thick_in_%": 0.5, "refractive_index_at_589_nm": 2.22, "refractive_index_at_589_nm_if_that_lies_below_the_direct_gap": 2.22, "long-wave_refractive_index_by_independent_particles": 2.13, "electronic_permittivity_by_independent_particles": 4.56, "birefringence_at_589_nm": 0.22, "birefringence_at_589_nm_if_that_lies_below_the_direct_gap": 0.22, "long-wave_birefringence_by_independent_particles": 0.193, "Abbe_number": 17.1}, "structure": {"origin_choice": 2, "cell": {"a": 7.129, "c": 6.284}, "sites": [["Y", "4a", 0, 0.75, 0.125], ["V", "4b", 0, 0.25, 0.375], ["O", "16h", 0, 0.066, 0.2014]], "relaxed_in": "r²SCAN", "starting_structure": "a measured one from the Crystallography Open Database"}, "notes_on_the_results": {"notes": ["Optical spectrum by independent particles, in the DFT code with r²SCAN, without excitons, local fields, phonons or spin–orbit coupling. The least direct gap is the same as in r²SCAN, 3.34 eV. That is also its band gap.", "The transition across r²SCAN's least direct gap, at Γ, is forbidden or nearly so: its Kane energy 2|p|²/m is under 0.01 eV. The first one at that point whose mean Kane energy is 1 eV or more lies 0.45 eV higher.", "Averaged over polarisations, absorption reaches 1 per μm (10⁴ cm⁻¹) at 3.72 eV, which is 0.37 eV above the band gap of 3.34 eV, and 10 per μm at 4.18 eV. At 589 nm (2.10 eV) there is none. Direct absorption that is under 1 per μm, but can still matter in a thick piece, begins at the least direct gap of 3.34 eV.", "The polarisations' onsets lie close together: their spread, from where one reaches 1 per μm to where all do, is 0.07 eV.", "Up to 10 eV, the mean ε₂ has peaks of 5.8 at 4.5 eV, 4.1 at 5.2 eV, 6.4 at 7.0 eV and 5.2 at 9.2 eV.", "With the ions held, the mean permittivity is 4.56 in the static limit, for a long-wave index of 2.13 and a birefringence of 0.193. At 589 nm the mean refractive index is 2.22 (2.15 across c and 2.37 along c), with a birefringence of 0.220. The mean index rises by 0.0715 from 656 to 486 nm, for an Abbe number of 17.1.", "So wide a gap takes little sunlight: a film 500 nm thick would have a limiting efficiency of 0.5%."]}, "run_times": {"this_calculation": ["r²SCAN single point with independent-particle optics, 2 runs (12 atoms, 5×5×5 k-mesh): 14 s (1 k-point for the optics, 40 empty bands) and 55 s (56 empty bands) on 4 vCPUs."]}}